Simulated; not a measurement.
{"formula": "TlFe2SnCl8", "space_group": "P1", "property": "orbital make-up of the electronic states", "method": {"name": "r²SCAN+U+rVV10 (U = 2.5 eV on Fe), with Löwdin's projections of the states", "program": "our DFT code", "known_error": "In our tests on eleven compounds of Cr to Ni, VASP's U, which acts on other orbitals than our DFT code's, gave the d states 1 to 9 points more of the valence edge, in one made the lowest empty state another band's, and moved the d states' centre up by up to 0.4 eV and the anion's p down by up to 0.6 in the five where those were compared, while another choice of orbitals often changes a share by 10 to 60% of itself."}, "notes": ["Our DFT code projects the states on free atoms' orbitals, made orthogonal by Löwdin's method, and our own script averages over energy, so counts and shares are approximate.", "A shell's centre is the mean energy of the middle 80% of its filled states, over all its element's atoms, and its marks are the means around their 10% and 90% points. Its count includes its share of the bonds, so a formally empty shell has one too.", "Energies are from the valence-band top, and states are counted down to −12 eV, or −17 for Tl 6s, Tl 6p, Sn 5s, Sn 5p and Cl 3p. A shell may have gaps between its marks, so its centre is a mean and needn't be a level. Weight in a distant band can pull a mark far out, and the centre too.", "The U lowers the filled states of the shell that it acts on and raises the empty ones, so these figures depend on its size.", "The shares of the highest filled and the lowest empty state are means over any states that are degenerate with them. Those within 0.3 eV can differ, since a flatter band nearby can outweigh that state.", "The rest of the states lies in shells that aren't named, such as most elements' outer s, or in no orbital, as between the atoms. Most metals' empty p shells aren't projected on, so their neighbours' counts and shares take in part of that weight.", "These states are calculated without spin–orbit coupling, which would split Sn 5p and Tl 6p.", "The remaining notes are on the crystal's structure and ground state.", "In our tests on five chlorides and bromides, the gap in r²SCAN with a U was up to 1.5 eV too narrow.", "r²SCAN+U+rVV10 can choose the wrong magnetic order, or give one to a crystal that really has none.", "With a U, an order of the d orbitals can distort a crystal far more than it really does."], "caution": "The crystal's structure or ground state is in some doubt; see the notes after the results.", "values": {"filled_shells": {"Tl 6s": {"electrons_per_atom": 2.0, "centre_eV": -3.44, "lower_mark_eV": -5.0, "upper_mark_eV": -1.1}, "Tl 6p": {"electrons_per_atom": 0.7, "centre_eV": null, "lower_mark_eV": null, "upper_mark_eV": -1.8}, "Fe 3d": {"electrons_per_atom": 6.0, "centre_eV": -4.81, "lower_mark_eV": -7.0, "upper_mark_eV": -1.1}, "Sn 5s": {"electrons_per_atom": 1.9, "centre_eV": -4.62, "lower_mark_eV": -7.8, "upper_mark_eV": -0.7}, "Sn 5p": {"electrons_per_atom": 1.4, "centre_eV": null, "lower_mark_eV": null, "upper_mark_eV": -1.1}, "Cl 3p": {"electrons_per_atom": 5.5, "centre_eV": -2.62, "lower_mark_eV": -4.6, "upper_mark_eV": -1.3}}, "shares_within_0.3_eV_of_the_valence_band_top_percent": {"Fe 3d": 68, "Cl 3p": 22, "Sn 5s": 5, "Sn 5p": 3, "Tl 6s": 1, "Tl 6p": 1, "the rest": 1}, "shares_within_0.3_eV_of_the_conduction_band_bottom_percent": {"Fe 3d": 78, "Cl 3p": 18, "the rest": 3}, "shares_of_the_highest_filled_state_percent": {"Fe 3d": 60, "Cl 3p": 27, "Sn 5s": 7, "Sn 5p": 4, "Tl 6s": 2, "the rest": 1}, "shares_of_the_lowest_empty_state_percent": {"Fe 3d": 85, "Cl 3p": 12, "Sn 5p": 1, "Tl 6p": 1, "the rest": 2}}, "structure": {"cell": {"a": 6.654, "b": 6.719, "c": 8.648, "alpha": 87.76, "beta": 76.44, "gamma": 64.89}, "sites": [["Tl", "1a", 0, 0, 0], ["Fe", "1a", 0.5625, 0.7358, 0.2087], ["Fe", "1a", 0.655, 0.079, 0.6017], ["Sn", "1a", 0.0035, 0.4179, 0.5246], ["Cl", "1a", 0.2741, 0.2137, 0.7319], ["Cl", "1a", 0.3128, 0.607, 0.2044], ["Cl", "1a", 0.4521, 0.0592, 0.1065], ["Cl", "1a", 0.5724, 0.7716, 0.4659], ["Cl", "1a", 0.7091, 0.3608, 0.7486], ["Cl", "1a", 0.8139, 0.165, 0.3601], ["Cl", "1a", 0.9097, 0.5256, 0.0747], ["Cl", "1a", 0.9363, 0.7749, 0.6895]], "relaxed_in": "r²SCAN+U+rVV10 (U = 2.5 eV on Fe)", "starting_structure": "a calculated one from the Alexandria database"}, "ground_state": {"method": "r²SCAN+U+rVV10", "program": "our DFT code", "energy_above_hull_meV_per_atom": 108, "magnetic_order": "antiferromagnetic"}, "notes_on_the_results": {"notes": ["Part of Tl 6p lies far down, among the s bands, which pull its lower mark down to −15.1 eV, and can pull its centre too, which comes out at −5.74 eV, so neither is given as a value.", "Part of Sn 5p lies far down, among the s bands, which pull its lower mark down to −15.1 eV, and can pull its centre too, which comes out at −4.70 eV, so neither is given as a value.", "The remaining notes are on the crystal's structure and ground state.", "The crystal's relaxation moved far from the starting structure.", "The crystal's relaxation began in space group C2/m with 12 atoms in the primitive cell, and didn't keep that symmetry.", "The electrons with a U may settle in several states, and this is the lowest that a search found in this cell."]}, "run_times": {"this_property": ["Our DFT code, r²SCAN+U+rVV10 single point with density of states (24 atoms, 36 k-points, 280-point k-mesh for the density of states, spin-polarised): 6.6 min on 16 vCPUs (Intel Xeon)."]}}